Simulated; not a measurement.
{"formula": "BaNiRh2", "space_group": "R-3m", "property": "Bader charges", "method": {"name": "r²SCAN, with Bader's analysis of the density", "program": "our DFT code", "known_error": "In our tests on over 100 crystals, our DFT code's and VASP's mean charges of an element differed by 0.01 e in the median, and by about 0.3 e at most, in perchlorates, where our DFT code's match a calculation with all the electrons."}, "notes": ["A Bader charge is not an oxidation state: in a salt it's usually smaller, and in an alloy it also counts how the atoms share the space.", "Our own script averages the atoms' charges, and gives any maximum of the density on a bond between two like atoms of a non-metal or metalloid to those atoms.", "Electrons between the atoms, as in an electride, count as an atom's unless the density has a maximum there.", "The remaining notes are on the crystal's structure and ground state.", "r²SCAN can give a metal moments that are too large, or that the real one lacks, and can choose the wrong order."], "caution": "The crystal's structure or ground state is in some doubt; see the notes after the results.", "values": {"mean_charges_e": {"Ba": 1.26, "Ni": -0.13, "Rh": -0.56}, "mean_basin_volumes_Å3": {"Ba": 28.6, "Ni": 17.6, "Rh": 21.7}}, "structure": {"cell": {"a": 4.328, "c": 16.57}, "sites": [["Ba", "3a", 0, 0, 0], ["Ni", "3b", 0, 0, 0.5], ["Rh", "6c", 0, 0, 0.1808]], "relaxed_in": "r²SCAN", "starting_structure": "a calculated one from the Alexandria database"}, "ground_state": {"method": "r²SCAN", "program": "our DFT code", "energy_above_hull_meV_per_atom": 58, "magnetic_order": "antiferromagnetic", "kind_of_order_is_decided_in_this_method": false}, "notes_on_the_results": {"notes": ["The remaining notes are on the crystal's structure and ground state.", "The magnetic order is undecided, since the lowest states are too close to rank with confidence."]}, "run_times": {"this_property": ["Our DFT code, r²SCAN single point with Bader charges (8 atoms, 1,352 k-points, spin-polarised): 42 s on 16 vCPUs (Intel Xeon)."]}}